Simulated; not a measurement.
{"formula": "Nb2FeSi2", "space_group": "C2/m", "property": "band gap", "method": {"name": "HSE06, without phonons or spin–orbit coupling", "program": "dft", "known_error": "In our tests HSE06 closed several narrow gaps, of up to 0.3 eV, and an optical one of 0.75 eV. A zero can also be false where the real crystal has a lower symmetry."}, "notes": ["The remaining notes are on the crystal's structure and ground state.", "r²SCAN puts the magnetic metals Cr, Fe and Co too low in energy beside many of their compounds, so one that has been made can seem unstable, most of all where that element is among its competing phases.", "r²SCAN can give a metal moments that are too large, or that the real one lacks, and can choose the wrong order."], "caution": "The crystal's structure or ground state is in some doubt; see the notes after the results.", "values": {"band_gap_eV": 0.0}, "structure": {"cell": {"a": 9.621, "b": 3.734, "c": 9.093, "beta": 118.86}, "sites": [["Nb", "4i", 0.0075, 0, 0.1759], ["Nb", "4i", 0.1892, 0, 0.6008], ["Fe", "4i", 0.2798, 0, 0.126], ["Si", "4i", 0.3566, 0, 0.9271], ["Si", "4i", 0.4842, 0, 0.6216]], "relaxed_in": "r²SCAN", "starting_structure": "a calculated one from the Open Quantum Materials Database"}, "ground_state": {"method": "r²SCAN", "program": "dft", "energy_above_hull_meV_per_atom": 48, "band_gap_eV": 0.0, "magnetic_order": "antiferromagnetic"}, "notes_on_the_results": {"notes": ["The remaining notes are on the crystal's structure and ground state.", "Another structure of this formula, one built by analogy with a form of Nb₂NiSi₂, in space group Immm, lies 33 meV per atom below the crystal."]}, "run_times": {"this_property": ["HSE06 single point with band energies (20 atoms, 63 k-points, bands at 14 k-points, spin-polarised): 85 s on 16 vCPUs (AMD EPYC).", "HSE06 single point (20 atoms, 63 k-points, spin-polarised): 63 s on 16 vCPUs (AMD EPYC).", "Together these used 39 vCPU-minutes."]}}